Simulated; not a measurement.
{"formula": "HfVO4", "space_group": "C2/m", "property": "band gap", "method": {"name": "HSE06, without phonons or spin–orbit coupling, but for the values that name the coupling", "program": "dft", "known_error": "In our tests on seven magnetic oxides of Ti or V, HSE06's gap was 0.9 to 2.2 eV wider than the measured one."}, "notes": ["The least direct gap is taken within one spin.", "HSE06's band edges were sought on its k-mesh, at points where the ground state's bands lie at or near their edges, and where its own levels pointed to a narrower gap. So a place that symmetry doesn't fix is usually taken from those bands, and is only rough.", "Excitations within a partly filled d shell can absorb light far below this gap.", "That is with the moments along c, and is only an estimate, since a magnet's band edges may be other states in the two methods.", "Coordinates of k are in the reciprocal axes of the conventional cell.", "The remaining notes are on the crystal's structure and ground state.", "r²SCAN+U can choose the wrong magnetic order, or give one to a crystal that really has none.", "A U can give moments to a compound with one d electron that really has none, as it does the metal SrVO₃, and VO₂, whose ions really pair."], "caution": "The crystal's structure or ground state is in some doubt; see the notes after the results.", "structure": {"cell": {"a": 12.718, "b": 3.86, "c": 6.651, "beta": 107.38}, "sites": [["Hf", "4i", 0.1049, 0, 0.2097], ["V", "4i", 0.1952, 0, 0.7932], ["O", "4i", 0.0605, 0, 0.8788], ["O", "4i", 0.1287, 0, 0.5346], ["O", "4i", 0.265, 0, 0.1407], ["O", "4i", 0.3465, 0, 0.7681]], "relaxed_in": "r²SCAN+U (U = 1 eV on V)", "starting_structure": "a calculated one from the Alexandria database"}, "values": {"band_gap_eV": 3.04, "gap_type": "indirect", "valence_top_at": "near k = (0.02, 0.46, 0.47)", "conduction_bottom_at": "near k = (0.85, 0.37, 0.04)", "least_direct_gap_eV": 3.09, "least_direct_gap_at": "near k = (0.02, 0.48, 0.05)", "band_gap_with_spin_orbit_eV": 3.04, "sizes_of_the_largest_moments_within_atomic_spheres_μB": {"V": 0.73}}, "ground_state": {"method": "r²SCAN+U", "program": "dft", "energy_above_hull_meV_per_atom": 45, "band_gap_eV": 1.43, "band_gap_with_spin_orbit_eV": 1.43, "magnetic_order": "ferromagnetic", "kind_of_order_is_decided_in_this_method": false}, "notes_on_the_results": {"notes": ["Both edges belong to the majority spin.", "Spin–orbit coupling doesn't change the gap in r²SCAN+U on this structure, and so is taken not to change HSE06's.", "The remaining notes are on the crystal's structure and ground state.", "The magnetic order is undecided, since the lowest states are too close to rank with confidence.", "The gap depends on the order: in r²SCAN+U and on the same k-points, another state, with opposed spins and no net moment, has a gap that is 0.09 eV wider."]}, "run_times": {"this_property": ["HSE06 single point with band energies (12 atoms, 72 k-points, bands at 3 k-points, spin-polarised): 4.6 min on 16 vCPUs (Intel Xeon)."]}}